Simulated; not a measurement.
{"conductor": "RuAl (CsCl type)", "space_group": "Pm-3m (221)", "shape": "a free-standing (100) film with both faces ending in Al", "atoms_in_the_bare_cut's_repeat": "Al4Ru3", "cover_on_the_upper_face": "O", "nominal_thickness_nm_at_r²SCAN's_lattice": 1.04, "series": ["The (100) films of RuAl (CsCl type) with both faces ending in Al, with O on the upper face", "Covers on the 1.04 nm (100) film of RuAl (CsCl type) with both faces ending in Al"], "about": "The ballistic conductance counts the channels that are open along the current, with the atoms at rest. It's the most that this perfect periodic structure could pass, with ideal contacts, and isn't a resistivity: a real line conducts far less once it's longer than a mean free path, and roughness can scatter its surface's states most.", "method": "Plane-wave PAW DFT in VASP, in r²SCAN, PBEsol and RPBE, at 450 eV, with the datasets O, Al and Ru_pv, about 13 Å of vacuum and no dipole correction. The structure is r²SCAN's, and in PBEsol and RPBE it's scaled evenly to that method's own bulk volume, without being relaxed again. The self-consistent run, which gives the work function, has a Gaussian smearing of 0.06 eV, and k-points that span 60 Å or more. In its fixed potential we took the bands and their slopes at 1156 k-points in r²SCAN, on a mesh that is 3 times as fine near the Fermi level. Our own script then continued each level linearly across its cell of that mesh, found the chemical potential at 300 K, and averaged the number of open channels over the electrons' energies. The bulk's values are calculated likewise, along the same direction. The nominal thickness is that of a layer that holds the conductor's atoms at the bulk's mean volume for an atom. The adsorption energy is over the bare film and half of a molecule of O2, at 0 K and with no zero-point energy, so a negative one binds. 1 fΩ m² is 10⁻¹⁵ Ω m², and one quantum is 77.5 µS.", "structure_found_by": "It's a flat cut through the crystal. It keeps r²SCAN's bulk lattice along its plane, in the shortest repeat. PBEsol relaxed all its atoms, both as cut and from a shaken start with no symmetry. The shaken one ended no lower, to within 4 meV, so r²SCAN then relaxed the other. Longer repeats and other packings weren't searched, so it needn't be the lowest form, and a real film might reconstruct or break up. One O atom in each 2 of those repeats was then set on the upper face at 6 places in turn, and the whole film was shaken and relaxed in PBEsol. Those ended up to 0.00 eV apart, and r²SCAN relaxed the lowest, in any symmetry that it nearly had and that cost it no energy. Other coverages, other orders and starts beneath the face weren't tried. The cover has one atom in every 2 repeats of the bare film, or 5.6 per nm². It's perfectly ordered, so it changes the bands but scatters nothing. Its atoms lie 4.2 Å apart, in rows that are 4.2 Å apart and run at 45° to [010] and 0° to [011]. r²SCAN's relaxation has 0.1 eV of smearing, and k-points that span 40 Å or more. With those it also tried a start with parallel moments and one with mixed signs. No moment of 0.1 μB stayed that lowers the cell by 3 meV, so the final runs start with no spin.", "tests": "Our sums gave free electrons' exact conductance within 1% in one, two and three dimensions, but they can miscount at a node or a small gap, usually upwards, unless the mesh there is very fine. Several metals' bulk conductances are within about 1% of those that a second code, our DFT code, gave by another method, and CoSi's and CuAl2's within 3%. A finer mesh moved most tested bulks' by at most about 1%. In seven films, of Cu, Ru, Mo, NiAl, MoP, CoSi and NbAs, a cutoff of 600 eV, 5 Å more vacuum, denser k-points or a finer mesh for the bands moved r²SCAN's conductance by at most 1.1%, its excess energy by 0.4% and its work function by 0.03 eV (0.7%). ", "lab_check": "The conductance hasn't been checked against measurements. The work functions missed our check, on 24 clean faces of ten elements, in films of 1.5 nm or more, against Derry, Kern and Worth's recommended values (as arXiv:1902.07811 quotes them). On average r²SCAN's were 0.28 eV (5.9%) off, PBEsol's 0.20 eV (4.2%) and RPBE's 0.41 eV (8.7%), mostly too low, where our mark was 5%. Their changes between faces were 38 to 43% off, against a mark of 35%, though about 89% had the right sign.", "results": {"r²SCAN": {"ballistic_conductance_along": {"[010]": {"in_quanta_of_2e2_over_h_per_nm_of_width": 8.57, "per_area_of_the_cross_section_per_fOhm_m2": 0.636, "the_bulk's_per_fOhm_m2": 1.27, "over_the_bulk's": 0.502, "over_the_bare_film's": 0.841, "quanta_with_the_chemical_potential_shifted_by_eV": {"-0.2": 10.5, "-0.1": 9.58, "+0.1": 7.98, "+0.2": 7.74}, "conductivity_over_the_bulk's_if_all_states_had_one_lifetime": 0.458}, "[011]": {"in_quanta_of_2e2_over_h_per_nm_of_width": 9.37, "per_area_of_the_cross_section_per_fOhm_m2": 0.695, "the_bulk's_per_fOhm_m2": 1.36, "over_the_bulk's": 0.511, "over_the_bare_film's": 0.93, "quanta_with_the_chemical_potential_shifted_by_eV": {"-0.2": 11.6, "-0.1": 10.5, "+0.1": 8.45, "+0.2": 7.93}, "conductivity_over_the_bulk's_if_all_states_had_one_lifetime": 0.49}}, "density_of_states_at_the_chemical_potential_per_eV_and_atom_of_the_conductor": 0.456, "the_bulk's_density_of_states": 0.773, "mean_of_the_two_faces'_work_functions_eV": 3.89, "adsorption_energy_eV_per_atom": -3.29}, "PBEsol": {"lengths_scaled_by": 0.9978, "ballistic_conductance_along": {"[010]": {"in_quanta_of_2e2_over_h_per_nm_of_width": 8.83, "per_area_of_the_cross_section_per_fOhm_m2": 0.657, "the_bulk's_per_fOhm_m2": 1.28, "over_the_bulk's": 0.513, "over_the_bare_film's": 0.813, "quanta_with_the_chemical_potential_shifted_by_eV": {"-0.2": 10.8, "-0.1": 9.96, "+0.1": 8.33, "+0.2": 7.68}, "conductivity_over_the_bulk's_if_all_states_had_one_lifetime": 0.442}, "[011]": {"in_quanta_of_2e2_over_h_per_nm_of_width": 9.61, "per_area_of_the_cross_section_per_fOhm_m2": 0.715, "the_bulk's_per_fOhm_m2": 1.37, "over_the_bulk's": 0.522, "over_the_bare_film's": 0.895, "quanta_with_the_chemical_potential_shifted_by_eV": {"-0.2": 11.8, "-0.1": 10.8, "+0.1": 8.71, "+0.2": 7.84}, "conductivity_over_the_bulk's_if_all_states_had_one_lifetime": 0.473}}, "density_of_states_at_the_chemical_potential_per_eV_and_atom_of_the_conductor": 0.523, "the_bulk's_density_of_states": 0.794, "mean_of_the_two_faces'_work_functions_eV": 3.89, "adsorption_energy_eV_per_atom": -3.27}, "RPBE": {"lengths_scaled_by": 1.0125, "ballistic_conductance_along": {"[010]": {"in_quanta_of_2e2_over_h_per_nm_of_width": 8.55, "per_area_of_the_cross_section_per_fOhm_m2": 0.627, "the_bulk's_per_fOhm_m2": 1.24, "over_the_bulk's": 0.505, "over_the_bare_film's": 0.822, "quanta_with_the_chemical_potential_shifted_by_eV": {"-0.2": 10.5, "-0.1": 9.66, "+0.1": 8.04, "+0.2": 7.49}, "conductivity_over_the_bulk's_if_all_states_had_one_lifetime": 0.444}, "[011]": {"in_quanta_of_2e2_over_h_per_nm_of_width": 9.33, "per_area_of_the_cross_section_per_fOhm_m2": 0.684, "the_bulk's_per_fOhm_m2": 1.33, "over_the_bulk's": 0.515, "over_the_bare_film's": 0.91, "quanta_with_the_chemical_potential_shifted_by_eV": {"-0.2": 11.6, "-0.1": 10.5, "+0.1": 8.4, "+0.2": 7.63}, "conductivity_over_the_bulk's_if_all_states_had_one_lifetime": 0.476}}, "density_of_states_at_the_chemical_potential_per_eV_and_atom_of_the_conductor": 0.536, "the_bulk's_density_of_states": 0.855, "mean_of_the_two_faces'_work_functions_eV": 3.79, "adsorption_energy_eV_per_atom": -2.9}}, "agreement_on_the_conductance_per_area": {"[010]": {"range_across_methods_as_percent_of_their_mean": 5, "it_is": "below the bulk's in every method"}, "[011]": {"range_across_methods_as_percent_of_their_mean": 4, "it_is": "below the bulk's in every method"}}, "inside_the_film": {"about": "In r²SCAN. The shares of the conductance along [010] weigh each state by its projections on the atoms' spheres, which favour d orbitals.", "layers": 7, "spacings_of_the_top_layers_in_the_bulk_and_here_A": [[1.492, 1.397], [1.492, 1.518], [1.492, 1.469]], "the_cover": {"atoms_per_nm2": 5.6, "height_over_the_conductor's_highest_atom_A": 0.91, "bonds_within_1.25_times_its_shortest_A": {"Al": [1.82, 1.82]}, "percent_of_the_conductance": 1.4}, "percent_of_the_conductance_by_layer_from_the_top": [["Al2", 1.3], ["Ru2", 35.1], ["Al2", 1.3], ["Ru2", 43.5], ["Al2", 0.9], ["Ru2", 15.5], ["Al2", 0.9]]}, "structure_in_r²SCAN": {"repeat_A": [[2.983, 2.983, 0.0], [-2.983, 2.983, 0.0]], "currents'_directions": {"[010]": [1.0, 0.0, 0.0], "[011]": [0.707, 0.707, 0.0]}, "atoms_A": [["Al", 1.486, 1.522, 7.664], ["Ru", 2.981, 3.01, 8.876], ["Al", 1.488, 1.52, 10.456], ["Ru", 2.981, 3.004, 11.933], ["Al", 1.473, 1.527, 13.395], ["Ru", 2.981, 2.987, 14.864], ["Al", 1.389, 1.473, 16.31], ["Al", 1.492, 4.505, 7.664], ["Ru", 2.981, 5.997, 8.889], ["Al", 1.49, 4.503, 10.456], ["Ru", 2.981, 5.996, 11.918], ["Al", 1.505, 4.51, 13.395], ["Ru", 2.981, 6.048, 14.96], ["Al", 1.589, 4.456, 16.31], ["O", -0.003, 0.728, 17.22]]}, "run_times": ["r²SCAN relaxation of a bulk crystal, in VASP, 3 runs (1 to 2 atoms): 12 to 28 s each on 16 vCPUs (AMD EPYC).", "r²SCAN bands of a bulk crystal, in VASP (2 atoms): 431 s on 16 vCPUs (Intel Xeon).", "PBEsol relaxation of a bulk crystal, in VASP, 4 runs (1 to 2 atoms): 6 to 12 s each on 16 vCPUs (AMD EPYC, Intel Xeon).", "PBEsol bands of a bulk crystal, in VASP (2 atoms): 132 s on 16 vCPUs (Intel Xeon).", "RPBE relaxation of a bulk crystal, in VASP, 4 runs (1 to 2 atoms): 6 to 16 s each on 16 vCPUs (AMD EPYC).", "RPBE bands of a bulk crystal, in VASP (2 atoms): 176 s on 16 vCPUs (Intel Xeon).", "PBEsol relaxation of a film, in VASP, 9 runs (7 to 15 atoms): 83 to 1,574 s each on 16 vCPUs (AMD EPYC, Intel Xeon).", "r²SCAN relaxation of a film, in VASP, 2 runs (7 to 15 atoms): 167 to 1,203 s each on 16 vCPUs (AMD EPYC).", "r²SCAN single point of a film, in VASP, 5 runs (7 to 15 atoms): 101 to 984 s each on 16 vCPUs (AMD EPYC, Intel Xeon).", "r²SCAN bands of a film, in VASP, 2 runs (7 to 15 atoms): 3,374 to 17,965 s each on 16 vCPUs (AMD EPYC, Intel Xeon).", "r²SCAN single point of a bulk crystal, in VASP, 2 runs (1 to 2 atoms): 20 to 62 s each on 16 vCPUs (AMD EPYC, Intel Xeon).", "PBEsol bands of a film, in VASP, 2 runs (7 to 15 atoms): 835 to 5,415 s each on 16 vCPUs (AMD EPYC).", "PBEsol single point of a bulk crystal, in VASP, 2 runs (1 to 2 atoms): 5 to 20 s each on 16 vCPUs (AMD EPYC).", "RPBE bands of a film, in VASP, 2 runs (7 to 15 atoms): 711 to 4,281 s each on 16 vCPUs (AMD EPYC, Intel Xeon).", "RPBE single point of a bulk crystal, in VASP, 2 runs (1 to 2 atoms): 37 to 64 s each on 16 vCPUs (AMD EPYC).", "PBEsol relaxation of a film, in VASP, which ended unfinished (15 atoms): 2,965 s on 16 vCPUs (AMD EPYC).", "r²SCAN relaxation of a molecule, in VASP, 2 runs (2 atoms): 24 to 63 s each on 16 vCPUs (AMD EPYC).", "r²SCAN single point of a molecule, in VASP (2 atoms): 34 s on 16 vCPUs (AMD EPYC).", "PBEsol single point of a film, in VASP (7 atoms): 98 s on 16 vCPUs (Intel Xeon).", "PBEsol relaxation of a molecule, in VASP, 2 runs (2 atoms): 14 to 30 s each on 16 vCPUs (AMD EPYC).", "PBEsol single point of a molecule, in VASP (2 atoms): 14 s on 16 vCPUs (AMD EPYC).", "RPBE single point of a film, in VASP (7 atoms): 89 s on 16 vCPUs (AMD EPYC).", "RPBE relaxation of a molecule, in VASP, 2 runs (2 atoms): 17 to 28 s each on 16 vCPUs (AMD EPYC).", "RPBE single point of a molecule, in VASP (2 atoms): 13 s on 16 vCPUs (AMD EPYC)."]}